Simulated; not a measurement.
{"formula": "BaBi6O4(PO4)4", "space_group": "P-1", "property": "electronic permittivity and Born charges", "method": {"name": "HSE06 perturbation theory, with the ions held, on the structure from r²SCAN", "program": "dft", "known_error": "In our tests of HSE06 on 19 crystals without moments, the electronic permittivity was typically 2% from the measured one, and at worst 35% too low."}, "notes": ["The indices and the reflectance, at normal incidence, hold well below the gap and above the vibrations, and the polarisability is by Clausius and Mossotti's relation. A single permittivity is a mean over directions, and the single index and the reflectance follow from the mean electronic permittivity. The principal indices are listed lowest first, and the birefringence is their spread.", "Tensors have x along a and y in the plane of a and b, and a Born tensor is that of the atom at its site's listed position, with a row for each direction of the field. An element's sites are numbered in the structure's order.", "The structure's stability wasn't tested in HSE06.", "The values leave out spin–orbit coupling.", "The remaining notes are on the crystal's structure and ground state.", "With spin–orbit coupling a gap in r²SCAN is usually too narrow, so it needn't be nearer the real one than the gap without."], "caution": "Some of these results are doubtful; see the notes after them.", "values": {"electronic_permittivity": 3.98, "refractive_index": 2.0, "principal_refractive_indices": [1.959, 2.01, 2.017], "birefringence": 0.058, "reflectance_below_the_gap": 0.11, "electronic_polarisability_Å3_per_formula_unit": 51.8, "electronic_permittivity_tensor": [[3.92, 0.11, -0.02], [0.11, 3.98, 0], [-0.02, 0, 4.05]], "born_charges_e": [{"site": "Ba", "mean": 2.79, "tensor": [[2.85, 0.16, 0.13], [0.03, 2.65, -0.03], [0.08, -0.15, 2.86]]}, {"site": "Bi1", "mean": 4.37, "tensor": [[4.7, 0.33, 0.07], [0.39, 4.55, -0.43], [-0.1, -0.44, 3.87]]}, {"site": "Bi2", "mean": 4.37, "tensor": [[4.42, 0.17, -0.44], [0.28, 4.28, -0.02], [-0.18, 0.04, 4.41]]}, {"site": "Bi3", "mean": 4.69, "tensor": [[4.48, -0.11, -0.16], [0.09, 4.07, -0.34], [-0.09, -0.17, 5.52]]}, {"site": "P1", "mean": 4.04, "tensor": [[4.31, 0.29, 0], [0.22, 4.41, 0.84], [-0.36, 0, 3.4]]}, {"site": "P2", "mean": 4.09, "tensor": [[3.77, 0.52, 0.01], [-0.63, 4.56, 0.23], [-0.09, 0.33, 3.93]]}, {"site": "O1", "mean": -2.22, "tensor": [[-1.92, -0.39, -0.71], [-0.28, -2.18, -0.38], [-0.64, -0.23, -2.56]]}, {"site": "O2", "mean": -2.23, "tensor": [[-3.1, -0.68, 0.74], [-0.66, -1.77, 0.52], [0.84, 0.58, -1.82]]}, {"site": "O3", "mean": -2.22, "tensor": [[-3.28, -0.83, 0.24], [-0.52, -1.77, -0.02], [0.22, 0, -1.6]]}, {"site": "O4", "mean": -2.24, "tensor": [[-1.17, -0.31, -0.28], [-0.15, -3.61, -0.46], [-0.25, -0.32, -1.94]]}, {"site": "O5", "mean": -2.28, "tensor": [[-3.26, 0.55, 0.45], [0.58, -1.54, 0.14], [0.23, 0.27, -2.03]]}, {"site": "O6", "mean": -2.44, "tensor": [[-1.49, -0.14, -0.5], [-0.18, -2.68, -0.14], [-0.69, 0, -3.14]]}, {"site": "O7", "mean": -2.15, "tensor": [[-1.88, -0.12, 0.9], [0.18, -1.55, -0.31], [0.89, -0.27, -3.02]]}, {"site": "O8", "mean": -2.29, "tensor": [[-1.32, -0.04, -0.23], [0, -3.33, -0.76], [-0.23, -0.68, -2.23]]}, {"site": "O9", "mean": -2.64, "tensor": [[-2.42, 0.14, 0.32], [-0.07, -2.78, 0.61], [0.65, 0.52, -2.72]]}, {"site": "O10", "mean": -2.25, "tensor": [[-3.27, 0.54, -0.48], [0.72, -1.98, 0.55], [-0.24, 0.45, -1.5]]}]}, "structure": {"cell": {"a": 7.075, "b": 7.676, "c": 9.205, "alpha": 107.59, "beta": 92.55, "gamma": 111.82}, "sites": [["Ba", "1a", 0, 0, 0], ["Bi", "2i", 0.2011, 0.6923, 0.6705], ["Bi", "2i", 0.3268, 0.1181, 0.5082], ["Bi", "2i", 0.4378, 0.7902, 0.0833], ["P", "2i", 0.0441, 0.2714, 0.7541], ["P", "2i", 0.3533, 0.408, 0.2632], ["O", "2i", 0.041, 0.7796, 0.4182], ["O", "2i", 0.1332, 0.8209, 0.1644], ["O", "2i", 0.1386, 0.2836, 0.2879], ["O", "2i", 0.1507, 0.5006, 0.8328], ["O", "2i", 0.1985, 0.1718, 0.7582], ["O", "2i", 0.3304, 0.902, 0.8994], ["O", "2i", 0.3634, 0.3384, 0.0897], ["O", "2i", 0.3925, 0.6314, 0.3204], ["O", "2i", 0.4411, 0.9676, 0.6326], ["O", "2i", 0.4828, 0.6243, 0.6434]], "relaxed_in": "r²SCAN", "starting_structure": "a measured one from the Crystallography Open Database"}, "ground_state": {"method": "r²SCAN", "program": "dft", "energy_above_hull_meV_per_atom": 0, "magnetic_order": "none"}, "notes_on_the_results": {"notes": ["Those differ slightly, which adds to the error of any difference between the runs, and can by itself fail a check.", "The field's k-mesh was a little too coarse. So HSE06's response is corrected by two thirds of the change that r²SCAN shows from that mesh to a converged one, since HSE06's electronic permittivity changed by about that share in our tests. Uncorrected, the mean electronic permittivity is 3.94.", "The remaining notes are on the crystal's structure and ground state.", "Without spin–orbit coupling, a wide gap in r²SCAN of an oxide of Bi is typically within about 10% of the measured edge of absorption."]}, "run_times": {"this_property": ["HSE06 single point (31 atoms, 8 k-points): 23 s on 16 vCPUs (AMD EPYC).", "HSE06 DFPT permittivity and Born charges with their ground state (31 atoms, 8 k-points): 20 min on 16 vCPUs (AMD EPYC).", "r²SCAN DFPT permittivity and Born charges with their ground state (31 atoms, 8 k-points): 2.0 min on 16 vCPUs (AMD EPYC).", "r²SCAN DFPT permittivity and Born charges with their ground state (31 atoms, 24 k-points, further k-points of its own for the field's response): 29 s on 16 vCPUs (AMD EPYC).", "Together these used 6.0 vCPU-hours."]}}